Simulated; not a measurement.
{"formula": "Ba4FeIr2O10", "space_group": "Cmc2_1", "property": "band gap", "method": {"name": "HSE06, without phonons or spin–orbit coupling", "program": "dft", "known_error": "In our tests on 44 magnetic insulators of 3d metals, HSE06 missed the measured gap, mostly an edge of absorption, by 0.7 eV on average, and was usually too wide."}, "notes": ["HSE06 with spin–orbit coupling isn't set up here for magnets.", "Spin–orbit coupling, which is left out, may change this gap.", "An atomic sphere holds only a third to three quarters of a 4d or 5d ion's spin.", "Coordinates of k are in the reciprocal axes of the conventional cell.", "The remaining notes are on the crystal's structure and ground state.", "r²SCAN+U can choose the wrong magnetic order, or give one to a crystal that really has none."], "caution": "Some of these results are doubtful; see the notes after them.", "structure": {"cell": {"a": 5.795, "b": 13.365, "c": 13.094}, "sites": [["Ba", "4a", 0, 0.0067, 0], ["Ba", "4a", 0, 0.2133, 0.2405], ["Ba", "4a", 0, 0.2833, 0.522], ["Ba", "4a", 0, 0.4878, 0.7678], ["Fe", "4a", 0, 0.3892, 0.0393], ["Ir", "4a", 0, 0.1292, 0.7371], ["Ir", "4a", 0, 0.2465, 0.8853], ["O", "4a", 0, 0.0157, 0.2292], ["O", "4a", 0, 0.2091, 0.0309], ["O", "4a", 0, 0.2852, 0.734], ["O", "4a", 0, 0.4731, 0.5476], ["O", "8b", 0.2228, 0.3547, 0.9174], ["O", "8b", 0.2318, 0.1356, 0.8522], ["O", "8b", 0.243, 0.1342, 0.6341]], "relaxed_in": "r²SCAN+U (U = 2.5 eV on Fe)", "starting_structure": "a guess, made by putting other elements into another crystal's structure, and relaxing or resizing it with learned potentials"}, "values": {"band_gap_eV": 0.58, "gap_type": "direct", "valence_top_at": "zone-boundary point k = (0, 1, 0)", "conduction_bottom_at": "zone-boundary point k = (0, 1, 0)", "least_direct_gap_eV": 0.58, "band_gap_with_spin_orbit_eV": null, "sizes_of_the_largest_moments_within_atomic_spheres_μB": {"Fe": 3.78, "Ir": 0.49, "O": 0.26}}, "ground_state": {"method": "r²SCAN+U", "program": "dft", "energy_above_hull_meV_per_atom": 0, "band_gap_eV": 0.0, "band_gap_with_spin_orbit_eV": 0.0, "magnetic_order": "ferromagnetic", "kind_of_order_is_decided_in_this_method": false}, "notes_on_the_results": {"notes": ["Both edges belong to the minority spin.", "HSE06 can hold up moments and open a false gap in a compound of a 4d or 5d metal that is really a metal, as many ruthenates and molybdates are.", "The structure was relaxed as a metal's, since r²SCAN+U leaves it no gap.", "The remaining notes are on the crystal's structure and ground state.", "The magnetic order is undecided, since the lowest states are too close to rank with confidence.", "The crystal comes out as a metal with its U, which suits insulators: a U favours moments, and an order of charges or orbitals that would open a gap can be missed.", "Spin–orbit coupling takes the ground state's density of states at the Fermi level from 0.23 to 0.37 per eV per atom."]}, "run_times": {"this_property": ["HSE06 single point with band energies, 3 runs (34 atoms, 30 k-points, spin-polarised): from 3.0 min (bands at 4 k-points) to 3.9 min (bands at 11 k-points) on 32 vCPUs (AMD EPYC), summing to 11 min.", "PBEsol+U single point, 6 runs (34 atoms, 12 k-points, spin-polarised): 37 to 45 s each on 4 vCPUs (AMD EPYC), summing to 4.1 min.", "PBEsol+U search for the lowest filling of the orbitals (34 atoms, 12 k-points, spin-polarised, light settings): 13 min on 16 vCPUs (AMD EPYC).", "Together these used 9.4 vCPU-hours."]}}